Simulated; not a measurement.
{"formula": "Ag2MoO2F4", "space_group": "C2/m", "property": "refractive index and optical absorption", "method": {"name": "r²SCAN+rVV10 by independent particles, moved to HSE06's gap, without excitons, local fields, phonons or spin–orbit coupling", "program": "dft", "known_error": "In our tests on three crystals of molecules or rare-gas atoms the refractive index was 6 to 9% too high, partly because their relaxed cells are denser than the measured ones."}, "notes": ["The onsets rest on HSE06's gap, which is too narrow in such crystals, and leave out excitons, which lower a real edge and so take back much of that error, or reverse it. In our two tests, that gap lay 0.3 and 0.4 eV above the measured edge of absorption.", "Coordinates of k are in the reciprocal axes of the conventional cell.", "The remaining notes are on the crystal's structure and ground state.", "r²SCAN+rVV10 puts Cu's and Ag's filled d levels too high, so such a compound's gap is typically 1 to 2 eV too narrow, and can close."], "caution": "Some of these results are doubtful; see the notes after them.", "values": {"refractive_index_at_long_wavelengths": 2.11, "electronic_permittivity": 4.46, "refractive_index_at_589_nm": 2.25, "refractive_index_at_589_nm_by_polarisation": {"at 38° from a": 1.92, "along b": 2.07, "at 49° from c": 2.68}, "birefringence_at_long_wavelengths": 0.639, "birefringence_at_589_nm": 0.765, "abbe_number": null, "onset_of_direct_absorption_at_1_per_μm_eV": 2.52, "onset_above_band_gap_eV": 0.24, "onset_of_direct_absorption_at_10_per_μm_eV": 2.61, "direct_absorption_at_589_nm_per_μm": 0, "efficiency_of_an_ideal_solar_cell_0.5_μm_thick_by_direct_absorption_percent": 10.7}, "structure": {"cell": {"a": 9.62, "b": 5.36, "c": 4.677, "beta": 101.08}, "sites": [["Ag", "4i", 0.3378, 0, 0.6474], ["Mo", "2a", 0, 0, 0], ["O", "4i", 0.1454, 0, 0.304], ["F", "8j", 0.0916, 0.2573, 0.8193]], "relaxed_in": "r²SCAN+rVV10", "starting_structure": "a calculated one from the Alexandria database"}, "ground_state": {"method": "r²SCAN+rVV10", "program": "dft", "energy_above_hull_meV_per_atom": 109, "magnetic_order": "none"}, "notes_on_the_results": {"notes": ["Every transition is moved up by 1.28 eV, which makes the least direct gap 2.45 eV, as in HSE06. The band gap in HSE06 is 2.29 eV, and without phonons nothing is absorbed between the two.", "The transition across r²SCAN+rVV10's least direct gap, at the zone-boundary point k = (1, 0, −0.5), is forbidden or nearly so: its Kane energy 2|p|²/m is under 0.01 eV. The first transition at that point whose mean Kane energy is 1 eV or more lies 2.06 eV higher.", "Some polarisation reaches 1 per μm at 2.51 eV, and at 2.59 eV all of them do, a spread of 0.08 eV. The first polarisation lies at 50° from a and the last at 25° from a, 76° apart.", "Up to 9 eV, the mean ε₂, smoothed by 0.1 eV, has 5 peaks, of which the lowest in energy and the most prominent are 1.1 at 2.7 eV, 4.3 at 3.9 eV, 8.9 at 5.0 eV and 5.1 at 7.0 eV.", "The mean index rises by 0.3464 from 656 to 486 nm, for an Abbe number of 3.6, which doesn't count, since the crystal absorbs at or near those wavelengths.", "Sunlight (AM1.5G) offers 9.2 mA/cm² above the band gap of 2.29 eV, of which a film 500 nm thick on a mirror, with no reflection at its front, absorbs 5.9 by direct transitions. With only the radiative loss of a perfect absorber with that gap, a film's efficiency would be 10.7%. That is as uncertain as the absorption near the edge.", "The shift exceeds the gap that it corrects, so the strength of the absorption near the edge is uncertain.", "The remaining notes are on the crystal's structure and ground state.", "The crystal's relaxation moved far from the starting structure."]}, "run_times": {"this_property": ["HSE06 single point with band energies (9 atoms, 135 k-points, bands at 5 k-points): 21 s on 16 vCPUs (AMD EPYC).", "r²SCAN+rVV10 single point with independent-particle optics, 2 runs (9 atoms, 144 k-points): 16 s (1 k-point for the optics, 18 empty bands) and 4.6 min (32 empty bands, k·p interpolation between the k-points) on 4 vCPUs (AMD EPYC).", "Together these used 25 vCPU-minutes."]}}